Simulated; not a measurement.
{"formula": "Sr2Ag(PO4)2", "space_group": "C2/m", "property": "effective masses", "method": {"name": "r²SCAN without spin–orbit coupling or phonons, as the bare bands' conductivity masses, averaged over each edge's carriers at 300 K", "program": "The DFT code and BoltzTraP2 26.3.1", "known_error": "We have no test on magnets or on bands as narrow as its electrons' and holes', whose masses depend strongly on the functional, and whose real carriers often hop as small polarons."}, "notes": ["A carrier's mass is the harmonic mean over directions.", "The distance to the next band is the least at one k-point, among the states within 0.1 eV of the edge.", "The masses are averaged over magnetic domains.", "The moments are held in their order, which a real crystal may have lost at 300 K. Another order, even of nearly the same energy, can halve or double a heavy mass.", "Values are capped at 50 mₑ. A heavier mass is only rough, and the interpolation's noise can make it far too light.", "The remaining notes are on the crystal's structure and ground state.", "r²SCAN can choose the wrong magnetic order, or give one to a crystal that really has none."], "caution": "Some of these results are doubtful; see the notes after them.", "structure": {"cell": {"a": 11.746, "b": 5.24, "c": 6.52, "beta": 105.82}, "sites": [["Ag", "2a", 0, 0, 0], ["Sr", "4i", 0.33, 0, 0.2847], ["P", "4i", 0.3509, 0, 0.7846], ["O", "4i", 0.2286, 0, 0.6227], ["O", "4i", 0.4498, 0, 0.6754], ["O", "8j", 0.1424, 0.2636, 0.0667]], "relaxed_in": "r²SCAN", "starting_structure": "a calculated one, made by putting other elements into a structure from the Materials Project or the Crystallography Open Database and relaxing it with the learned potential PET-OMat"}, "values": {"electron_mass_mₑ": 3.6, "electron_masses_by_direction_mₑ": {"along b": 1.7, "at 3° from a": 4.4, "at 3° from the normal to the ab plane": "over 50"}, "electron_density_of_states_mass_mₑ": 5.0, "effective_density_of_conduction_states_at_300_K_per_cm3": 2.8e+20, "distance_to_the_next_conduction_band_of_its_spin_eV": 3.3, "hole_mass_mₑ": 3.1, "hole_masses_by_direction_mₑ": {"along b": 1.5, "at 5° from a": 3.5, "at 5° from the normal to the ab plane": 35}, "hole_density_of_states_mass_mₑ": 4.9, "effective_density_of_valence_states_at_300_K_per_cm3": 2.7e+20, "distance_to_the_next_valence_band_of_its_spin_eV": 0.84}, "ground_state": {"method": "r²SCAN", "program": "dft", "energy_above_hull_meV_per_atom": 4, "magnetic_order": "antiferromagnetic"}, "notes_on_the_results": {"notes": ["Electrons: 1.67 mₑ along b, 4.43 at 3° from a and 61 at 3° from the normal to the ab plane, with a harmonic mean of 3.57. Their density-of-states mass, with all bands and valleys, is 5.01 mₑ. At the edge's own wavevector, the next band of its spin lies 4.62 eV higher. Among the states within 0.1 eV of the edge, that vertical distance falls to about 3.30 eV.", "The gap of these bands, 0.79 eV, is well under HSE06's, 2.20, so their edges may be other states than the real ones, or have other shapes.", "The magnetic cell is twice as large as the crystal's primitive cell. That folds the bands, so the next band can be the same one, brought from another wavevector.", "The remaining notes are on the crystal's structure and ground state.", "Without a U, the gap in r²SCAN of a compound with moments on an open d shell can be several times too narrow."]}, "run_times": {"this_property": ["r²SCAN single point with band energies, 5 runs (26 atoms, 108 k-points, spin-polarised): from 50 s (bands at 85 k-points) to 3.1 min (bands at 267 k-points) on 16 vCPUs, summing to 7.7 min.", "BoltzTraP2, band interpolation and Boltzmann transport (26 atoms, 4 bands, 618 irreducible k-points): 9 s on 4 vCPUs (AMD EPYC).", "Together these used 2.0 vCPU-hours."]}}